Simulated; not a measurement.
{"formula": "Nb3Sn", "space_group": "Pm-3n", "property": "relaxed structure and ground state", "method": {"name": "MS2", "program": "VASP 6.6.1", "in_general": "The crystal is relaxed with density functional theory in VASP, a plane-wave PAW code, using MS2, a meta-GGA functional, with spin. DFT starts from a learned potential's guess (PET-MAD or PET-OMat) where that lies near the starting structure, and from the starting structure too where the guess goes far. A few collinear magnetic orders are tried wherever a moment survives, and the relaxation keeps the starting symmetry unless such an order lowers it. All this is at 0 K, for perfectly ordered crystals, without zero-point energy, spin–orbit coupling, a Hubbard U or long-range dispersion forces. VASP gives the energies, forces and stresses, and our own optimiser moves the atoms and the cell, with the stress corrected for the finite cutoff. In our tests, runs on one structure settled in states up to 0.17 eV per atom apart, and volumes were up to 8% too small."}, "values": {"volume_Å3_per_atom": 18.37, "density_g_per_cm3": 8.98, "formation_energy_eV_per_atom": -0.262, "band_gap_eV": 0.0, "magnetic_order": "none"}, "structure": {"cell": {"a": 5.277}, "sites": [["Nb", "6c", 0.25, 0, 0.5], ["Sn", "2a", 0, 0, 0]], "relaxed_in": "MS2", "starting_structure": "a measured one from the Crystallography Open Database", "before_relaxation": {"space_group": "Pm-3n", "cell": {"a": 5.289}, "sites": [["Nb", "6c", 0.25, 0, 0.5], ["Sn", "2a", 0, 0, 0]]}}, "measured": ["Measured at an unlisted temperature: a = 5.289 Å (Transactions of the Metallurgical Society of AIME 230, 1494, 1964; COD 1523423). The relaxed volume is 0.7% smaller."], "notes_on_the_results": {"notes": ["Relaxed Nb₃Sn: space group Pm-3n, 8 atoms in the primitive cell, 18.37 Å³ per atom, 8.98 g/cm³", "Neighbours: Nb has 10 Nb (2 at 2.64 and 8 at 3.23 Å) and 4 Sn at 2.95 Å. Sn has 12 Nb at 2.95 Å [icosahedron].", "Formation energy: −0.262 eV per atom, from bcc Nb (space group Im-3m) and white Sn (space group I4_1/amd; MS2 puts this form 43 meV per atom lower than grey Sn).", "Magnetism: no moments. No lower state came from starting with parallel or opposed spins. The first, coarse run had moments, which died in the relaxation.", "Band gap (MS2): none, so it is a metal. The density of states at the Fermi level, averaged over about 0.1 eV, is 1.83 per eV per atom."]}, "run_times": {"this_calculation": ["The learned potential PET-MAD, first guess at the structure, which DFT may not use (8 atoms): 15 s on 4 vCPUs (AMD EPYC).", "VASP, MS2 single point, 6 runs (8 atoms): from 87 s (256 k-points, light settings) to 8.7 min (256 k-points, spin-polarised, light settings) on 4 vCPUs (AMD EPYC), summing to 26 min.", "VASP, MS2 single point, 3 runs (16 atoms, 128 k-points, spin-polarised, light settings): 8.0 to 14 min each on 16 vCPUs (AMD EPYC), summing to 32 min.", "The learned potential PET-OMat, finite-difference Hessian to precondition DFT's relaxation, 2 runs (8 atoms): 7 to 8 s each on 4 vCPUs.", "VASP, MS2 relaxation, 2 runs (8 atoms, 128 k-points, spin-polarised, 3 steps): 4.8 to 4.9 min each on 16 vCPUs (AMD EPYC).", "VASP, MS2 single point with band energies (8 atoms, 500 k-points, bands at 48 k-points): 8.3 min on 4 vCPUs (AMD EPYC).", "Together these used 13 vCPU-hours."]}}